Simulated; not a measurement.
{"formula": "Li2FeW2O8", "space_group": "P-1", "property": "band gap", "method": {"name": "HSE06, without phonons or spin–orbit coupling, but for the values that name the coupling", "program": "dft", "known_error": "In our tests on 44 magnetic insulators of 3d metals, HSE06 missed the measured gap, mostly an edge of absorption, by 0.7 eV on average, and was usually too wide."}, "notes": ["Whether the gap is direct is judged in the zone of the magnetic cell, which is twice as large as the crystal's primitive cell and folds its bands.", "Excitations within a partly filled d shell can absorb light far below this gap.", "That is with the moments along c, and is only an estimate, since a magnet's band edges may be other states in the two methods.", "The remaining notes are on the crystal's structure and ground state.", "r²SCAN+U can choose the wrong magnetic order, or give one to a crystal that really has none."], "values": {"band_gap_eV": 2.67, "gap_type": "indirect", "least_direct_gap_eV": 2.72, "band_gap_with_spin_orbit_eV": 2.63, "sizes_of_the_largest_moments_within_atomic_spheres_μB": {"Fe": 3.43}}, "structure": {"cell": {"a": 4.928, "b": 5.664, "c": 5.922, "alpha": 69.49, "beta": 88.11, "gamma": 64.43}, "sites": [["Li", "2i", 0.4558, 0.0716, 0.2551], ["Fe", "1a", 0, 0, 0], ["W", "2i", 0.2298, 0.5344, 0.6641], ["O", "2i", 0.1761, 0.2793, 0.4556], ["O", "2i", 0.2262, 0.2413, 0.9213], ["O", "2i", 0.2666, 0.7477, 0.8058], ["O", "2i", 0.3343, 0.7217, 0.3376]], "relaxed_in": "r²SCAN+U (U = 2.5 eV on Fe and 3 eV on W)", "starting_structure": "a calculated one from the Materials Project"}, "ground_state": {"method": "r²SCAN+U", "program": "dft", "energy_above_hull_meV_per_atom": 0, "band_gap_eV": 2.27, "band_gap_with_spin_orbit_eV": 2.22, "magnetic_order": "antiferromagnetic"}, "notes_on_the_results": {"notes": ["The gap with spin–orbit coupling is HSE06's, less the 0.04 eV that the coupling takes from the gap in r²SCAN+U on this structure."]}, "run_times": {"this_property": ["HSE06 single point with band energies, 2 runs (26 atoms, 32 k-points, bands at 7 k-points, spin-polarised): 58 to 76 s each on 16 vCPUs (AMD EPYC).", "PBEsol+U single point, 2 runs (26 atoms, 12 k-points, spin-polarised): 10 to 13 s each on 4 vCPUs (Intel Xeon 6975P-C).", "PBEsol+U search for the lowest filling of the orbitals (26 atoms, 12 k-points, spin-polarised, light settings): 89 s on 4 vCPUs (Intel Xeon 6975P-C).", "Together these used 43 vCPU-minutes."]}}